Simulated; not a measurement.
{"material": "amorphous Al₀.₇Nb₀.₃O₁.₈ on monolayer WS₂", "family": "amorphous insulators on monolayer channels", "design": {"channel": "WS2", "host": "Al", "guest": "Nb", "share": 0.3, "nitrogen": 0}, "what": "one periodic stack of amorphous Al₀.₇Nb₀.₃O₁.₈ and monolayer WS₂, with two interfaces", "formula": "Al31Nb13W12H8O83S24", "method": "A stack is periodic, with one perfect trigonal prismatic sheet of 12 formula units between the two faces of a film of the insulator. The film was melted and quenched alone by the learned potential PET-MAD, with every mass set to 25 u, and four hydrogens on each face, which extra anions balance (two H₂O in an oxide). Restraints kept it within 21 Å, the anions apart, and each hydrogen on an anion near its face. That potential, with D3's dispersion, laid the sheet on the film and set the stack's height. Then r²SCAN+rVV10 relaxed its atoms for up to about eight steps at Γ, and r²SCAN at one other k-point lined up the sheet and the film's middle by the potentials at their atoms. The insulator's edges are medians over 6 cells of the glass alone, which PET-MAD quenched and r²SCAN relaxed. They are from PBE0 with 1/ε∞ of exact exchange, in one snapshot of PET-MAD's zero-point and 300 K vibrations. The sheet is cut from the 2H crystal, as r²SCAN+rVV10 relaxes that. Its edges are the free sheet's in HSE06, each moved as spin–orbit coupling moves r²SCAN's. The code is our DFT code, but for the crystal, the spin–orbit shifts and the glass's ε∞, which are VASP's.", "check_against_measurements": {"summary": "This method failed its check, against 20 barriers for holes by photoemission on MoS₂ and WS₂ of one or more layers. A change of insulator was 1.31 eV off (root mean square), where 0.5 was allowed and predicting no change gives 1.28. The values were 1.0 eV off, and the worst, one each of TiO₂ and ZnO, 2.5 eV. Three changes of channel on silica were 0.95 eV off, against 0.57. Six conduction edges by internal photoemission were from 0.4 eV too low to 1.4 eV too high. These figures are from before hydrogen was tethered to the anions in the melt. The channel's gap, which the barrier for electrons subtracts, is unchecked, as are the density, the permittivity and the bonds.", "properties": {}}, "caveats": ["The barriers rest on the dipoles of the film's faces, which the potential and the assumed amount of hydrogen set, and the standard errors leave that out. The potential feels no long-range field, and nothing keeps a film unpolarised. So a stack's barriers are for the film's middle, between faces whose own can differ by 2 eV. An insulator that is grown on a sheet may meet it quite differently, and its screening of the sheet's gap isn't included.", "A stack has a gap if r²SCAN gives it over 0.3 eV at its one k-point. The others are averaged in, and the mean is unsound if they are the majority.", "By our own rule, a cell is partly crystallised if its cations' strongest Bragg peak is over half a perfect crystal's. Glassy ones have 0.15 to 0.4 of it, and some lie between.", "The hybrid's gaps of these glasses can miss those of real films by about 2 eV either way. Silica's is 9.9 eV against a measured 8.9 (Afanas'ev and Stesmans, 2000).", "The quick quench leaves defects in some films, such as molecules of water, or silicon with under four anions."], "against_photoemission": "This very pair wasn't compared. In the check's Al₂O₃ on monolayer WS₂, the barrier for holes is 0.32 eV above one group's measured value. This design may miss by another amount.", "this_stack": {"electron_barrier_ev": 1.966, "hole_barrier_ev": 1.934, "r2scan_gap_at_one_k_point_ev": 2.457}, "mean_of_all_stacks": {"electron_barrier_ev": 0.764, "hole_barrier_ev": 3.139, "percent_with_a_gap": 100.0}, "partly_crystallised": false, "strongest_bragg_peak_of_the_cations": 0.201, "closest_pair_across_without_hydrogen": {"atoms": "S–O", "angstrom": 2.96}, "hydrogens_on_no_anion": 0, "quench_ps": 13.8, "structure_from_learned_potential": {"lattice_angstrom": [[10.97, 0.0, 0.0], [-5.485, 9.5, 0.0], [0.0, 0.0, 26.159]], "sites_fractional": [["W", 0.1682, 0.6622, 0.057], ["S", 0.8347, 0.3285, 0.9975], ["S", 0.8342, 0.3275, 0.1168], ["W", 0.3346, 0.9952, 0.057], ["S", 0.001, 0.6615, 0.9976], ["S", 0.0016, 0.6622, 0.1169], ["W", 0.1681, 0.1605, 0.0566], ["S", 0.8338, 0.8268, 0.9977], ["S", 0.8348, 0.8291, 0.1171], ["W", 0.3351, 0.4957, 0.0571], ["S", 0.0017, 0.1625, 0.9975], ["S", 0.0025, 0.1615, 0.1155], ["W", 0.5002, 0.8268, 0.0565], ["S", 0.1678, 0.4949, 0.9975], ["S", 0.1678, 0.4959, 0.1166], ["W", 0.502, 0.3284, 0.0575], ["S", 0.1676, 0.994, 0.9973], ["S", 0.1679, 0.9952, 0.1169], ["W", 0.6675, 0.6608, 0.0574], ["S", 0.3351, 0.3281, 0.9979], ["S", 0.3337, 0.3279, 0.1167], ["W", 0.8345, 0.994, 0.0566], ["S", 0.5015, 0.6607, 0.9971], ["S", 0.5008, 0.6619, 0.1168], ["W", 0.6677, 0.1618, 0.0569], ["S", 0.3339, 0.8281, 0.997], ["S", 0.3348, 0.8288, 0.1165], ["W", 0.834, 0.4947, 0.0574], ["S", 0.5014, 0.1623, 0.9974], ["S", 0.5017, 0.1618, 0.1169], ["W", 0.0011, 0.8284, 0.0572], ["S", 0.6676, 0.4945, 0.9976], ["S", 0.668, 0.4948, 0.1174], ["W", 0.0011, 0.3286, 0.0571], ["S", 0.6683, 0.995, 0.9969], ["S", 0.6664, 0.9937, 0.1154], ["Al", 0.1185, 0.7573, 0.6271], ["O", 0.597, 0.3391, 0.7475], ["Al", 0.0938, 0.9278, 0.2686], ["Al", 0.7557, 0.8443, 0.7705], ["O", 0.5102, 0.4744, 0.6822], ["Al", 0.9978, 0.1945, 0.6371], ["O", 0.5257, 0.1485, 0.3328], ["O", 0.0522, 0.4676, 0.3062], ["O", 0.1396, 0.8972, 0.85], ["O", 0.7669, 0.5232, 0.6666], ["O", 0.0395, 0.9106, 0.528], ["O", 0.268, 0.3279, 0.402], ["O", 0.7187, 0.8581, 0.4083], ["Al", 0.9886, 0.2994, 0.3362], ["Al", 0.4421, 0.0385, 0.6764], ["O", 0.6253, 0.0505, 0.808], ["O", 0.4241, 0.804, 0.5004], ["O", 0.9824, 0.2819, 0.4028], ["O", 0.6821, 0.4197, 0.8403], ["O", 0.5684, 0.016, 0.7165], ["O", 0.9587, 0.1032, 0.5757], ["Al", 0.3152, 0.6791, 0.6564], ["O", 0.0703, 0.2834, 0.4871], ["Al", 0.119, 0.2572, 0.5473], ["Al", 0.28, 0.3262, 0.3345], ["O", 0.8307, 0.3492, 0.5976], ["Al", 0.8588, 0.6617, 0.7125], ["Al", 0.7163, 0.7047, 0.3905], ["O", 0.9649, 0.633, 0.5878], ["O", 0.5296, 0.9889, 0.425], ["Al", 0.8996, 0.5656, 0.3829], ["O", 0.8806, 0.7136, 0.3995], ["Nb", 0.0746, 0.8904, 0.3987], ["Al", 0.7543, 0.4005, 0.7817], ["O", 0.5481, 0.2085, 0.6505], ["Al", 0.7195, 0.1254, 0.2528], ["Al", 0.95, 0.3497, 0.4681], ["O", 0.7707, 0.4467, 0.341], ["O", 0.4134, 0.6924, 0.6005], ["O", 0.8373, 0.0267, 0.7597], ["Nb", 0.4789, 0.3585, 0.8155], ["O", 0.5983, 0.5722, 0.8031], ["Nb", 0.1387, 0.6639, 0.296], ["O", 0.2385, 0.1989, 0.5436], ["Al", 0.1802, 0.8844, 0.5132], ["O", 0.4405, 0.4071, 0.4901], ["O", 0.9195, 0.4808, 0.4352], ["Nb", 0.5475, 0.8265, 0.4378], ["Al", 0.3897, 0.2239, 0.5087], ["O", 0.0546, 0.0794, 0.6616], ["Al", 0.0967, 0.2202, 0.4281], ["Al", 0.4534, 0.3826, 0.4174], ["Al", 0.9739, 0.8676, 0.8665], ["Al", 0.4191, 0.0582, 0.4322], ["O", 0.1231, 0.3109, 0.224], ["O", 0.0124, 0.0058, 0.2386], ["O", 0.4605, 0.3648, 0.3409], ["O", 0.3337, 0.0315, 0.4938], ["O", 0.2696, 0.6801, 0.2298], ["O", 0.0728, 0.6858, 0.359], ["O", 0.4278, 0.6902, 0.3994], ["O", 0.1003, 0.2265, 0.3179], ["O", 0.8041, 0.5977, 0.5001], ["O", 0.5516, 0.2628, 0.5402], ["Al", 0.7676, 0.6168, 0.8276], ["Al", 0.0154, 0.4804, 0.5892], ["O", 0.0223, 0.492, 0.5199], ["Nb", 0.0006, 0.9545, 0.5903], ["O", 0.6649, 0.6663, 0.3266], ["Nb", 0.6839, 0.2169, 0.5586], ["O", 0.9892, 0.0015, 0.9043], ["O", 0.3383, 0.8149, 0.3083], ["Al", 0.9624, 0.5997, 0.4896], ["Al", 0.3653, 0.9924, 0.3211], ["Nb", 0.4188, 0.8409, 0.5664], ["O", 0.2741, 0.0257, 0.2755], ["O", 0.3302, 0.8632, 0.7827], ["O", 0.8426, 0.1109, 0.2104], ["O", 0.373, 0.6273, 0.7088], ["O", 0.4135, 0.3734, 0.8791], ["O", 0.0925, 0.7676, 0.4628], ["O", 0.5585, 0.9778, 0.2476], ["O", 0.0553, 0.7443, 0.2588], ["O", 0.305, 0.0371, 0.7117], ["O", 0.6088, 0.547, 0.4224], ["O", 0.6122, 0.7307, 0.4969], ["Nb", 0.5263, 0.5626, 0.2813], ["Nb", 0.2444, 0.9763, 0.7906], ["O", 0.6952, 0.2725, 0.2509], ["O", 0.8385, 0.3064, 0.7699], ["O", 0.8577, 0.1695, 0.298], ["O", 0.1526, 0.9411, 0.6222], ["Nb", 0.7686, 0.1364, 0.7356], ["O", 0.0867, 0.9666, 0.7586], ["O", 0.5834, 0.0199, 0.5785], ["Al", 0.7983, 0.6101, 0.6049], ["O", 0.457, 0.2319, 0.4375], ["O", 0.138, 0.6018, 0.6383], ["O", 0.0386, 0.9142, 0.334], ["O", 0.2811, 0.9696, 0.3845], ["O", 0.8676, 0.1922, 0.6754], ["O", 0.8461, 0.7929, 0.6112], ["Al", 0.9852, 0.139, 0.2585], ["O", 0.7352, 0.7232, 0.7221], ["O", 0.5724, 0.7887, 0.7723], ["O", 0.5281, 0.7066, 0.2437], ["O", 0.2273, 0.8066, 0.5628], ["Al", 0.1251, 0.9741, 0.6912], ["O", 0.3492, 0.8597, 0.651], ["O", 0.5805, 0.4439, 0.2505], ["O", 0.8564, 0.5858, 0.7734], ["O", 0.3268, 0.4659, 0.2911], ["Al", 0.4425, 0.8045, 0.2542], ["O", 0.3726, 0.4034, 0.7701], ["Nb", 0.5023, 0.5789, 0.7347], ["O", 0.7845, 0.2325, 0.4998], ["O", 0.3782, 0.1571, 0.8141], ["O", 0.8356, 0.808, 0.8213], ["Nb", 0.62, 0.5705, 0.5072], ["O", 0.0278, 0.7721, 0.6874], ["O", 0.872, 0.6808, 0.8864], ["O", 0.6319, 0.5408, 0.5771], ["O", 0.0726, 0.0454, 0.4263], ["Al", 0.5005, 0.8996, 0.7729], ["Al", 0.5951, 0.3698, 0.68], ["Nb", 0.616, 0.3264, 0.3023], ["O", 0.0915, 0.3532, 0.599], ["H", 0.2026, 0.3774, 0.2466], ["H", 0.163, 0.2952, 0.1934], ["H", 0.8093, 0.0318, 0.1877], ["H", 0.2474, 0.6199, 0.2004], ["H", 0.3776, 0.3452, 0.9134], ["H", 0.9109, 0.0163, 0.9084], ["H", 0.8948, 0.6303, 0.9111], ["H", 0.6661, 0.0496, 0.8403]]}, "structure_after_r2scan": {"lattice_angstrom": [[10.97, 0.0, 0.0], [-5.485, 9.5, 0.0], [0.0, 0.0, 26.159]], "sites_fractional": [["W", 0.1614, 0.644, 0.057], ["S", 0.8278, 0.3101, 0.9973], ["S", 0.8273, 0.3099, 0.1176], ["W", 0.3278, 0.9768, 0.0572], ["S", 0.994, 0.643, 0.9975], ["S", 0.9946, 0.6436, 0.1173], ["W", 0.1611, 0.1423, 0.0569], ["S", 0.8269, 0.8092, 0.9974], ["S", 0.8275, 0.8097, 0.1175], ["W", 0.3279, 0.4766, 0.0569], ["S", 0.9944, 0.1446, 0.9976], ["S", 0.9959, 0.1432, 0.1166], ["W", 0.4935, 0.8088, 0.0565], ["S", 0.1606, 0.4766, 0.9972], ["S", 0.1622, 0.4782, 0.117], ["W", 0.4949, 0.3099, 0.0574], ["S", 0.1613, 0.9761, 0.997], ["S", 0.1612, 0.9764, 0.1174], ["W", 0.6609, 0.6428, 0.0574], ["S", 0.3278, 0.3091, 0.9974], ["S", 0.3275, 0.3098, 0.1172], ["W", 0.8277, 0.9762, 0.0571], ["S", 0.4946, 0.6423, 0.9967], ["S", 0.4937, 0.6429, 0.117], ["W", 0.661, 0.1436, 0.0572], ["S", 0.3273, 0.8102, 0.9967], ["S", 0.3284, 0.8105, 0.1168], ["W", 0.8272, 0.4763, 0.0575], ["S", 0.4946, 0.1436, 0.9972], ["S", 0.4945, 0.1432, 0.1175], ["W", 0.9943, 0.8103, 0.0573], ["S", 0.661, 0.4764, 0.9972], ["S", 0.661, 0.4765, 0.1176], ["W", 0.9941, 0.3104, 0.0575], ["S", 0.6613, 0.9768, 0.9969], ["S", 0.6587, 0.9746, 0.1162], ["Al", 0.1276, 0.7653, 0.6249], ["O", 0.6123, 0.3447, 0.7407], ["Al", 0.0811, 0.927, 0.2726], ["Al", 0.7661, 0.8503, 0.7669], ["O", 0.5183, 0.4786, 0.6796], ["Al", 0.0037, 0.1982, 0.637], ["O", 0.5147, 0.1581, 0.3345], ["O", 0.0415, 0.4688, 0.3089], ["O", 0.1545, 0.9053, 0.8468], ["O", 0.7759, 0.5342, 0.6569], ["O", 0.0531, 0.9235, 0.5243], ["O", 0.2636, 0.3361, 0.4034], ["O", 0.7202, 0.8664, 0.4117], ["Al", 0.9801, 0.3023, 0.339], ["Al", 0.4548, 0.0461, 0.6731], ["O", 0.6324, 0.0542, 0.8051], ["O", 0.4259, 0.816, 0.4984], ["O", 0.9777, 0.2896, 0.4056], ["O", 0.6967, 0.4265, 0.834], ["O", 0.5792, 0.023, 0.7137], ["O", 0.9627, 0.1101, 0.5753], ["Al", 0.3226, 0.6842, 0.6553], ["O", 0.0692, 0.2869, 0.4887], ["Al", 0.1236, 0.265, 0.548], ["Al", 0.2736, 0.3325, 0.336], ["O", 0.8372, 0.3591, 0.5981], ["Al", 0.8649, 0.6683, 0.7042], ["Al", 0.7122, 0.7091, 0.3951], ["O", 0.9813, 0.6444, 0.5825], ["O", 0.5267, 0.9951, 0.4202], ["Al", 0.8931, 0.5699, 0.3901], ["O", 0.8759, 0.7192, 0.4067], ["Nb", 0.0691, 0.894, 0.4029], ["Al", 0.7688, 0.4087, 0.7752], ["O", 0.5594, 0.2152, 0.6445], ["Al", 0.7109, 0.1274, 0.2567], ["Al", 0.9485, 0.3558, 0.4712], ["O", 0.7661, 0.4526, 0.3464], ["O", 0.4201, 0.6963, 0.5991], ["O", 0.8499, 0.0333, 0.7579], ["Nb", 0.4937, 0.3633, 0.811], ["O", 0.6104, 0.5781, 0.7992], ["Nb", 0.1269, 0.6648, 0.3], ["O", 0.2384, 0.2002, 0.5464], ["Al", 0.1899, 0.8885, 0.5129], ["O", 0.4265, 0.4102, 0.4919], ["O", 0.9069, 0.485, 0.4431], ["Nb", 0.5442, 0.8339, 0.4362], ["Al", 0.3895, 0.2286, 0.5098], ["O", 0.0655, 0.0871, 0.6598], ["Al", 0.0929, 0.2264, 0.4294], ["Al", 0.4489, 0.3902, 0.4186], ["Al", 0.9865, 0.8713, 0.8621], ["Al", 0.4199, 0.0678, 0.4316], ["O", 0.1044, 0.3091, 0.228], ["O", 0.996, 0.0019, 0.2431], ["O", 0.4575, 0.3783, 0.3434], ["O", 0.3416, 0.0389, 0.4946], ["O", 0.2609, 0.6825, 0.2343], ["O", 0.0647, 0.6876, 0.3638], ["O", 0.4329, 0.694, 0.3968], ["O", 0.0926, 0.2294, 0.3208], ["O", 0.8008, 0.5987, 0.5166], ["O", 0.557, 0.2804, 0.5399], ["Al", 0.782, 0.6231, 0.8215], ["Al", 0.0238, 0.4842, 0.5903], ["O", 0.0304, 0.4937, 0.5216], ["Nb", 0.0158, 0.9675, 0.5869], ["O", 0.6603, 0.6709, 0.3314], ["Nb", 0.6838, 0.2272, 0.5614], ["O", 0.9965, 0.9985, 0.9027], ["O", 0.3263, 0.8189, 0.3124], ["Al", 0.9629, 0.605, 0.4993], ["Al", 0.3567, 0.9978, 0.3231], ["Nb", 0.4287, 0.8474, 0.566], ["O", 0.2614, 0.0272, 0.2782], ["O", 0.3383, 0.8655, 0.7779], ["O", 0.8305, 0.1088, 0.2135], ["O", 0.3821, 0.6327, 0.7073], ["O", 0.428, 0.3762, 0.8761], ["O", 0.092, 0.7654, 0.4657], ["O", 0.5468, 0.9827, 0.2533], ["O", 0.0426, 0.7441, 0.263], ["O", 0.3181, 0.0457, 0.7083], ["O", 0.6109, 0.549, 0.4272], ["O", 0.6022, 0.7317, 0.497], ["Nb", 0.5215, 0.5681, 0.2856], ["Nb", 0.2568, 0.982, 0.7867], ["O", 0.6961, 0.2802, 0.2552], ["O", 0.853, 0.3128, 0.7681], ["O", 0.8476, 0.1685, 0.3021], ["O", 0.1653, 0.9505, 0.6195], ["Nb", 0.778, 0.1412, 0.735], ["O", 0.1, 0.9755, 0.7558], ["O", 0.5893, 0.028, 0.5788], ["Al", 0.8041, 0.6191, 0.5911], ["O", 0.4525, 0.2397, 0.4386], ["O", 0.1444, 0.6085, 0.6384], ["O", 0.0285, 0.9126, 0.3383], ["O", 0.2748, 0.9757, 0.387], ["O", 0.8697, 0.1931, 0.6733], ["O", 0.8609, 0.8026, 0.6057], ["Al", 0.9737, 0.1381, 0.2625], ["O", 0.7427, 0.7294, 0.7177], ["O", 0.5836, 0.795, 0.7699], ["O", 0.5209, 0.7129, 0.2491], ["O", 0.2388, 0.8139, 0.5626], ["Al", 0.1376, 0.9831, 0.6882], ["O", 0.3607, 0.866, 0.6489], ["O", 0.581, 0.4537, 0.254], ["O", 0.8655, 0.5929, 0.7655], ["O", 0.3194, 0.4674, 0.291], ["Al", 0.4323, 0.8077, 0.2596], ["O", 0.385, 0.4077, 0.7674], ["Nb", 0.5137, 0.5852, 0.7316], ["O", 0.7825, 0.2369, 0.503], ["O", 0.3958, 0.1628, 0.8099], ["O", 0.848, 0.8134, 0.8169], ["Nb", 0.6038, 0.5707, 0.5106], ["O", 0.0386, 0.7809, 0.6841], ["O", 0.8899, 0.6834, 0.8796], ["O", 0.6186, 0.5577, 0.5802], ["O", 0.07, 0.0529, 0.4282], ["Al", 0.5091, 0.9033, 0.7694], ["Al", 0.6087, 0.38, 0.6736], ["Nb", 0.6158, 0.337, 0.305], ["O", 0.0994, 0.3597, 0.6007], ["H", 0.1909, 0.3762, 0.2475], ["H", 0.1268, 0.3007, 0.1929], ["H", 0.796, 0.0228, 0.1944], ["H", 0.2435, 0.6123, 0.2089], ["H", 0.3687, 0.3084, 0.9013], ["H", 0.9205, 0.0177, 0.9041], ["H", 0.9184, 0.6307, 0.9008], ["H", 0.6687, 0.0553, 0.8385]]}, "definitions": "The barrier for holes is the channel's valence edge less the insulator's, and that for electrons is the insulator's conduction edge less the channel's. By our own rule, the glass's valence edge passes over one filled level for every 20 anions, which in oxides usually puts it 0.2 to 0.7 eV under the highest, and with nitrogen can put it further. Its conduction edge passes over up to as many empty levels that are spread over fewer than ten atoms.", "run_times": ["r²SCAN and HSE06 on the channel in our DFT code, 2 runs (3 to 12 atoms): 22 to 28 s each on 16 vCPUs (AMD EPYC, Intel Xeon).", "melt, quench and vibrations of the glass with PET-MAD, 6 runs (112 atoms): 2,189 to 4,916 s each on 4 vCPUs (AMD EPYC).", "r²SCAN relaxation of the glass in our DFT code, 6 runs (112 atoms): 214 to 673 s each on 16 vCPUs (AMD EPYC, Intel Xeon).", "levels of the glass in our DFT code, once with HSE06 and twice with dielectric-dependent PBE0, 6 runs (112 atoms): 176 to 560 s each on 16 vCPUs (AMD EPYC, Intel Xeon).", "melt and quench of the film with PET-MAD, 16 runs (135 atoms): 810 to 2,739 s each on 4 vCPUs (AMD EPYC, Intel Xeon).", "relaxation of the sheet on the film with PET-MAD and D3, 16 runs (171 atoms): 274 to 690 s each on 4 vCPUs (AMD EPYC, Intel Xeon).", "r²SCAN+rVV10 relaxation of the stack in our DFT code, 16 runs (171 atoms): 51 to 318 s each on 16 vCPUs (AMD EPYC, Intel Xeon)."]}